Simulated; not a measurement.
{"formula": "ThMn2", "space_group": "P6_3/mmc", "property": "relaxed structure and formation energy", "method": {"name": "r²SCAN", "program": "our DFT code", "known_error": "On magnetic metals in our tests, it missed measured formation enthalpies by 0.08 eV per atom and volumes by 2% on average. Its competing phases and elements may have used one too. Put on one zero, their energies agreed within 0.13 meV per atom in nine of ten, but about one magnetic run in fifty ended in another state."}, "notes": ["A learned potential took the relaxation's first steps, and DFT finished it. No distortion of lower symmetry was looked for, except any that an order of spins or orbitals brings, so the crystal may be unstable against one.", "The values with spin–orbit coupling rest on a further run, with no atom moved and the spins started along c. All the others leave it out. In our tests on ThN and ThTe, the coupling raised the formation energy by 0.01 eV per atom in our DFT code, but by 0.06 and 0.03 in VASP.", "The hull is built from a list of measured and predicted phases of these elements, in the same method. Most of those were relaxed by a learned potential and then loosely by DFT, which in a few left the potential's cell as it was.", "In our tests the cohesive energies of 22 transition metals missed by 0.4 eV per atom on average, and a compound carries its elements' errors in proportion.", "In our tests the cohesive energies of Th to Cm missed by up to 1 eV per atom.", "The states at the Fermi level are averaged over about 0.1 eV.", "A label such as Mn1 counts that element's sites, in the structure's order.", "The relaxed crystal is itself among the listed phases, one from the Materials Project.", "Thorium has no stable isotope, so this crystal is radioactive.", "A non-collinear magnetic order, of which none was calculated, may be lower.", "r²SCAN can give a metal moments that are too large, or that the real one lacks, and can choose the wrong order.", "r²SCAN's large moments on Mn made several metals' volumes over 5% too large in our tests."], "caution": "Some of these results are doubtful; see the notes after them.", "structure": {"cell": {"a": 5.569, "c": 9.137}, "sites": [["Th", "4f", "1/3", "2/3", 0.0636], ["Mn", "2a", 0, 0, 0], ["Mn", "6h", 0.8334, 0.6668, 0.25]], "relaxed_in": "r²SCAN", "before_relaxation": {"source": "a calculated one from the Materials Project", "space_group": "P6_3/mmc", "cell": {"a": 5.343, "c": 8.47}, "sites": [["Th", "4f", "1/3", "2/3", 0.0608], ["Mn", "2a", 0, 0, 0], ["Mn", "6h", 0.8399, 0.6798, 0.25]]}}, "values": {"formation_energy_eV_per_atom": -0.022, "energy_above_hull_meV_per_atom": 8, "cohesive_energy_eV_per_atom": 4.15, "band_gap_eV": 0.0, "states_at_fermi_level_per_eV_per_atom": 0.9, "unenhanced_sommerfeld_coefficient_mJ_per_K2_per_mol_of_atoms": 2.12, "density_g_per_cm3": 9.25, "volume_Å3_per_atom": 20.45, "magnetic_order": "ferrimagnetic", "kind_of_order_is_decided_in_this_method": true, "net_moment_μB_per_formula_unit": 0.15, "formation_energy_with_spin_orbit_eV_per_atom": -0.032, "band_gap_with_spin_orbit_eV": 0.0, "states_at_fermi_level_with_spin_orbit_per_eV_per_atom": 0.9, "dimensions_of_bonding": 3, "is_polar": false, "nearest_neighbours_Å": {"Mn–Mn": 2.78, "Th–Mn": 3.26}, "neighbours": {"Th": "12 Mn (6 at 3.26, 3 at 3.27 and 3 at 3.29 Å) and 4 Th (1 at 3.41 and 3 at 3.42 Å)", "Mn1": "6 Mn at 2.79 Å and 6 Th at 3.27 Å [icosahedron]", "Mn2": "6 Mn (2 at 2.78 and 4 at 2.79 Å) and 6 Th (4 at 3.26 and 2 at 3.29 Å) [icosahedron]"}, "lowest_mixture_of_other_formulas": [{"formula": "Th6Mn23", "space_group": "Fm-3m", "share_of_atoms": 0.841, "formation_energy_eV_per_atom": -0.035, "structure_is_from": "the Materials Project"}, {"formula": "Th", "share_of_atoms": 0.159}], "energy_above_that_mixture_meV_per_atom": 8}, "measured": ["The measured magnetic order is antiferromagnetic (Deportes et al., Journal of Magnetism and Magnetic Materials, 1987).", "A real order can be non-collinear, or repeat over a longer distance than any of the few arrangements that are calculated."], "notes_on_the_results": {"notes": ["The formation energy is relative to fcc Th and antiferromagnetic δ-Mn (lower in r²SCAN than its usual form).", "Another structure of this formula, one built by analogy with a form of UMn₂, in space group Fd-3m, lies 1 meV per atom below the crystal, which counts as a tie, and has nearly the same volume.", "In its magnetic order, a distortion strains the crystal by up to 0.6% and shifts atoms by up to 0.05 Å, which is averaged out in the structure that is given."]}, "run_times": {"relaxation_and_ground_state": ["Our DFT code, r²SCAN single point, 7 runs (12 atoms, spin-polarised): from 14 s (75 k-points) to 33 s (245 k-points, light settings) on 4 vCPUs (AMD EPYC), summing to 2.6 min.", "Our DFT code, r²SCAN single point, 29 runs (spin-polarised): from 10 s to 51 s (both of those: 12 atoms, 245 k-points, light settings) on 16 vCPUs (AMD EPYC), summing to 12 min.", "Our DFT code, r²SCAN relaxation, 8 runs (spin-polarised): from 18 s (12 atoms, 196 k-points, 3 steps) to 78 s (24 atoms, 90 k-points, 7 steps) on 16 vCPUs (AMD EPYC), summing to 5.9 min.", "Our DFT code, r²SCAN single point with band energies (12 atoms, 360 k-points, bands at 154 k-points, spin-polarised): 42 s on 16 vCPUs (AMD EPYC).", "Our DFT code, r²SCAN single point with density of states (12 atoms, 90 k-points, 720-point k-mesh for the density of states, spin-polarised): 27 s on 16 vCPUs (AMD EPYC).", "Our DFT code, r²SCAN+SOC single point with density of states (12 atoms, 90 k-points, 720-point k-mesh for the density of states): 4.2 min on 16 vCPUs (AMD EPYC).", "Together these used 6.3 vCPU-hours."]}}